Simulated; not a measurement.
{"formula": "YPd4Zn2Al", "space_group": "R-3m", "property": "electric field gradients and quadrupole couplings", "method": {"name": "r²SCAN", "program": "our DFT code", "known_error": "In our tests on 74 crystals, 83 quadrupole couplings of various elements lay typically 10% from the measured ones, and within 25% four times in five, though small ones can be far off."}, "notes": ["The gradients are for atoms at rest. Vzz is the tensor's principal value of largest size. A coupling is the size of eQVzz/h, for the isotope's tabulated quadrupole moment Q (Stone, IAEA, INDC(NDS)-0833, 2021). A site's number counts its element's sites in the structure's order."], "caution": "Some of these results are doubtful; see the notes after them.", "structure": {"cell": {"a": 4.418, "c": 22.653}, "sites": [["Y", "3a", 0, 0, 0], ["Pd", "6c", 0, 0, 0.131], ["Pd", "6c", 0, 0, 0.392], ["Zn", "6c", 0, 0, 0.248], ["Al", "3b", 0, 0, 0.5]], "relaxed_in": "r²SCAN", "starting_structure": "a calculated one from the Alexandria database"}, "values": {"sites": {"Y": {"Vzz_1e21_V_per_m2": -1.86, "asymmetry": 0.0}, "Pd1": {"Vzz_1e21_V_per_m2": 4.68, "asymmetry": 0.0, "isotope": "105Pd", "quadrupole_coupling_size_MHz": 74.7, "highest_NQR_line_MHz": 22.4}, "Pd2": {"Vzz_1e21_V_per_m2": 3.44, "asymmetry": 0.0, "isotope": "105Pd", "quadrupole_coupling_size_MHz": 55.0, "highest_NQR_line_MHz": 16.5}, "Zn": {"Vzz_1e21_V_per_m2": 2.9, "asymmetry": 0.0, "isotope": "67Zn", "quadrupole_coupling_size_MHz": 8.56, "highest_NQR_line_MHz": 2.57}, "Al": {"Vzz_1e21_V_per_m2": -1.36, "asymmetry": 0.0, "Vzz_axis": "along c (towards a neighbouring Pd)", "isotope": "27Al", "quadrupole_coupling_size_MHz": 4.84, "highest_NQR_line_MHz": 1.45}}}, "ground_state": {"method": "r²SCAN", "program": "our DFT code", "energy_above_hull_meV_per_atom": 63, "magnetic_order": "none"}, "notes_on_the_results": {"notes": ["By Löwdin's projections, Al's p orbital along the axis of Vzz holds 0.87 electrons, and the two across it 0.87 each on average. These counts move charge from anions to cations, so they compare only between sites with like neighbours, and to about 0.03 electron. In our tests an imbalance of under 0.2 electron followed the gradient poorly.", "The gradient at Pd1 and Pd2 is what is left of large parts that cancel. In our repeats of gradients over 0.3 × 10²¹ V/m² that passed our other checks, our DFT code's and VASP's sizes differed by over a quarter at 3 of 36 sites of Pd and 12 of 55 of Pt.", "At Y, Pd1, Pd2 and Zn, a coarser mesh of k-points may change the gradient by up to a quarter, or by 0.04 × 10²¹ V/m² where it is small."]}, "run_times": {"this_property": ["Our DFT code, r²SCAN single point with electric field gradients, 2 runs (8 atoms): 11 s (1,728 k-points) and 20 s (4,000 k-points) on 16 vCPUs (AMD EPYC).", "Our DFT code, r²SCAN single point (8 atoms, 864 k-points): 22 s on 4 vCPUs (AMD EPYC).", "Together these used 9.7 vCPU-minutes."]}}